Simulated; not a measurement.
{"formula": "Cs2Te", "space_group": "Pnma", "property": "spin–orbit splittings at the band edges", "method": {"name": "r²SCAN with spin–orbit coupling", "program": "dft", "known_error": "In our tests on 11 semiconductors with no atom heavier than tellurium, r²SCAN's split-off energies were typically 5% under the measured ones (in Carrier and Wei, arXiv:cond-mat/0403409), while its gaps are usually too narrow, and its spin splittings have had only one test against measurement (Sakano et al., arXiv:1205.3005)."}, "notes": ["The bands, and so the gap, were made self-consistent with spin–orbit coupling, with no atom moved.", "The crystal has an inversion, which with time reversal keeps every level twofold, so no band's spins are split.", "The remaining notes are on the crystal's structure and ground state.", "The gap in r²SCAN+rVV10 is typically 20 to 30% too narrow, by our tests.", "With spin–orbit coupling a gap in r²SCAN+rVV10 is usually too narrow, so it needn't be nearer the real one than the gap without."], "caution": "Some of these results are doubtful; see the notes after them.", "values": {"r²SCAN_gap_without_the_coupling_eV": 2.43, "r²SCAN_gap_with_the_coupling_eV": 2.3, "valence_top_at": "Γ", "conduction_bottom_at": "Γ", "valence_spin_splitting_meV": 0, "valence_spin_splitting_coefficient_α_eV_Å": 0, "conduction_spin_splitting_meV": 0, "conduction_spin_splitting_coefficient_α_eV_Å": 0}, "measured": ["Measured: band gap 3.3 eV.", "Measured: band gap 3.2 eV (p-type)."], "structure": {"cell": {"a": 8.351, "b": 6.056, "c": 11.527}, "sites": [["Cs", "4c", 0.0289, 0.25, 0.2012], ["Cs", "4c", 0.1921, 0.25, 0.5755], ["Te", "4c", 0.233, 0.25, 0.8969]], "relaxed_in": "r²SCAN+rVV10", "starting_structure": "a calculated one from the Materials Project"}, "ground_state": {"method": "r²SCAN+rVV10", "program": "dft", "energy_above_hull_meV_per_atom": 0, "magnetic_order": "none"}, "notes_on_the_results": {"notes": ["Without the coupling, the valence edge at Γ has three levels within 186 meV. With it, the second pair of levels there lies 125 meV lower than the first, and the third 281 meV lower. The closest fit to one threefold level has a split-off energy of 180 meV. That doesn't count as a value, since without the coupling another level lies only 159 meV beyond them, and may be among those pairs.", "Without the coupling, the conduction edge isn't a threefold level that lies clear of the other bands, so it gets no split-off energy."]}, "run_times": {"this_property": ["r²SCAN single point, 2 runs (12 atoms): 14 s (16 k-points) and 22 s (72 k-points) on 4 vCPUs (AMD EPYC).", "r²SCAN single point with band energies (12 atoms, 16 k-points, bands at 42 k-points): 13 s on 16 vCPUs (AMD EPYC).", "r²SCAN single point with band energies (12 atoms, 16 k-points, bands at 4 k-points): 13 s on 4 vCPUs (AMD EPYC).", "r²SCAN+SOC single point with band energies (12 atoms, 16 k-points, with a search for the band edges over many further k-points): 19 s on 16 vCPUs (AMD EPYC).", "Together these used 12 vCPU-minutes."]}}